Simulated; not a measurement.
{"formula": "Mg16TiAl12", "space_group": "I-43m", "property": "plasma frequency and Fermi velocity", "method": {"name": "r²SCAN", "program": "The DFT code and BoltzTraP2 26.3.1", "known_error": "In our tests on 28 metals, its plasma frequencies missed the measured ones by 13% in the median and were mostly too high, most of all in the magnets Fe and FeSn, at 1.7 and 2.6 times the measured."}, "notes": ["BoltzTraP2 interpolated the bands from 680 irreducible k-points. The sums over the Fermi surface are at 300 K, without spin–orbit coupling. The plasma frequency is Drude's, unscreened. All electrons are taken to have one mean free path λ, which isn't calculated. Correlations that make electrons heavier are left out.", "These are the figures of the magnetic order that is given, and can change much with that order.", "The remaining notes are on the crystal's structure and ground state.", "r²SCAN can give a metal moments that are too large, or that the real one lacks, and can choose the wrong order."], "caution": "The crystal's structure or ground state is in some doubt; see the notes after the results.", "structure": {"cell": {"a": 10.396}, "sites": [["Mg", "8c", 0.1715, 0.1715, 0.1715], ["Mg", "24g", 0.143, 0.143, 0.4599], ["Ti", "2a", 0, 0, 0], ["Al", "24g", 0.0894, 0.0894, 0.7261]], "relaxed_in": "r²SCAN", "starting_structure": "a calculated one from the Materials Project"}, "values": {"plasma_frequency_eV": 3.47, "rms_fermi_velocity_1e5_m_per_s": 4.47, "resistivity_times_mean_free_path_1e-16_ohm_m2": 21.7, "spin_polarisation_of_current_percent": -21}, "ground_state": {"method": "r²SCAN", "program": "dft", "energy_above_hull_meV_per_atom": 49, "magnetic_order": "ferromagnetic", "kind_of_order_is_decided_in_this_method": false}, "notes_on_the_results": {"notes": ["The mean plasma frequency is 2.18 eV for the majority spin and 2.70 eV for the minority spin, which add in squares. In these sums the two spins have 0.26 and 0.19 states per eV and atom, with root-mean-square velocities of 3.68 and 5.38 × 10⁵ m/s. With one relaxation time, the current's spin polarisation is 21%, in favour of the minority spin.", "The remaining notes are on the crystal's structure and ground state.", "Learned potentials relaxed some other structures of this formula and put them higher, and DFT didn't calculate them, so one may still be lower.", "The magnetic order is undecided, since the lowest states are too close to rank with confidence."]}, "run_times": {"this_property": ["r²SCAN single point with band energies, 10 runs (29 atoms, 6×6×6 k-mesh, spin-polarised): from 41 s (bands at 10 k-points) to 3.9 min (bands at 320 k-points) on 16 vCPUs, summing to 24 min.", "BoltzTraP2, band interpolation and Boltzmann transport, 5 runs (29 atoms): from 6 s (21 bands, 10 irreducible k-points) to 16 s (25 bands, 680 irreducible k-points) on 4 vCPUs (AMD EPYC), summing to 54 s.", "Together these used 6.4 vCPU-hours."]}}